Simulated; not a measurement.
{"formula": "Ba8PdSn2", "space_group": "C2/m", "property": "Mössbauer parameters", "of": {"nucleus": "119Sn"}, "method": {"name": "r²SCAN", "program": "dft", "known_error": "These runs use the DFT code's usual PAW data, as the ground state did."}, "notes": ["The parameters are for atoms at rest. Velocities are for the γ ray of 23.87 keV. The splitting has the sign of eQVzz, for the excited level's tabulated quadrupole moment Q of −132 mb (Stone, IAEA, INDC(NDS)-0833, 2021).", "The hyperfine field rests on the calculated magnetic order, leaves out its orbital and dipolar parts, and isn't given as a value. At Sb in Pd₂MnSb it was 15% too large (Phys. Rev. C 13, OSTI 7362589).", "The isomer shift is against CaSnO₃ or SnO₂, from the density at the nucleus by a straight line that is fitted to the measured shifts of 27 sites. How well it ranks similar crystals hasn't been tested.", "Spin–orbit coupling is left out, which can move the gradients at and beside Sn. In our tests it moved some heavy elements' by next to nothing, and Bi's in Bi₂Se₃ by over half.", "The gradients are those of the magnetic state, whose order, uneven filling of the orbitals or slight distortion can give a site a gradient or an asymmetry that the structure's symmetry forbids.", "The remaining notes are on the crystal's structure and ground state.", "r²SCAN can give a metal moments that are too large, or that the real one lacks, and can choose the wrong order."], "caution": "The crystal's structure or ground state is in some doubt; see the notes after the results.", "structure": {"cell": {"a": 21.775, "b": 5.743, "c": 8.02, "beta": 103.55}, "sites": [["Ba", "4i", 0.0907, 0, 0.4267], ["Ba", "4i", 0.154, 0, 0.9581], ["Ba", "4i", 0.2864, 0, 0.6969], ["Ba", "4i", 0.4681, 0, 0.1946], ["Pd", "2a", 0, 0, 0], ["Sn", "4i", 0.3105, 0, 0.2753]], "relaxed_in": "r²SCAN", "starting_structure": "a calculated one from the Alexandria database"}, "values": {"sites": {"Sn": {"isomer_shift_mm_per_s": 1.94, "quadrupole_splitting_mm_per_s": -0.55, "Vzz_1e21_V_per_m2": 6.07, "asymmetry": 0.8, "Vzz_axis": "towards a neighbouring Ba", "contact_hyperfine_field_T": null}}}, "ground_state": {"method": "r²SCAN", "program": "dft", "energy_above_hull_meV_per_atom": 76, "magnetic_order": "ferromagnetic"}, "notes_on_the_results": {"notes": ["At Sn the calculation gives a contact hyperfine field of +1.4 T, counted as positive along the crystal's net spin moment.", "By Löwdin's projections in the DFT code, Sn's valence shell holds 1.39 s and 3.17 p electrons, of which the p orbital along the axis of Vzz holds 1.04 electrons, and the two across it 1.06 each on average. These counts move charge from anions to cations, so they compare only between sites with like neighbours, and to about 0.03 electron. In our tests an imbalance of under 0.2 electron followed the gradient poorly. In a few test crystals an s electron was worth about +3.6 mm/s of shift, and a p electron −0.4.", "The remaining notes are on the crystal's structure and ground state.", "In its magnetic order, a distortion shifts atoms by up to 0.02 Å, which is averaged out in the structure that is given."]}, "run_times": {"this_property": ["r²SCAN single point with electric field gradients (11 atoms, 405 k-points, spin-polarised): 4.5 min on 16 vCPUs (Intel Xeon).", "r²SCAN single point with electric field gradients on a coarser k-mesh as a check (11 atoms, 200 k-points, spin-polarised): 2.9 min on 16 vCPUs (Intel Xeon).", "r²SCAN single point, 2 runs (11 atoms, 200 k-points, spin-polarised): 12 to 22 min each on 16 vCPUs (Intel Xeon).", "Together these used 11 vCPU-hours."]}}